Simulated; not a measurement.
{"formula": "CsK2SbF6", "space_group": "R3", "property": "orbital make-up of the electronic states", "method": {"name": "r²SCAN, with Löwdin's projections of the states", "program": "our DFT code", "known_error": "In our tests on 61 crystals, our DFT code and VASP agreed within 0.05 eV on a centre and 1 point on a share nine times in ten, but another choice of orbitals often changes a share by 10 to 60% of itself, and typically moves a centre by 0.1 eV, or by 0.3 for an early metal's d and 0.7 for a metal's p."}, "notes": ["Our DFT code projects the states on free atoms' orbitals, made orthogonal by Löwdin's method, and our own script averages over energy, so counts and shares are approximate.", "A shell's centre is the mean energy of the middle 80% of its filled states, over all its element's atoms, and its marks are the means around their 10% and 90% points. Its count includes its share of the bonds, so a formally empty shell has one too.", "What a shell has below the lowest energy that is counted, as in the 2s bands of N, O and F, is left out, so its count can be short.", "Energies are from the valence-band top, and states are counted down to −12 eV, or −17 for Cs 5p, K 3p and Sb 5s. A shell may have gaps between its marks, so its centre is a mean and needn't be a level. Weight in a distant band can pull a mark far out, and the centre too.", "The shares of the highest filled and the lowest empty state are means over any states that are degenerate with them. Those within 0.3 eV can differ, since a flatter band nearby can outweigh that state.", "The empty d shell of Cs isn't projected on, so the other atoms' shares take in part of that weight.", "These states are calculated without spin–orbit coupling, which would split Cs 5p and Sb 5p.", "The remaining notes are on the crystal's structure and ground state.", "The gap of a halide in r²SCAN is typically 25 to 35% too narrow, by our tests."], "caution": "Some of these results are doubtful; see the notes after them.", "values": {"filled_shells": {"Cs 5p": {"electrons_per_atom": 5.9, "centre_eV": -6.69, "lower_mark_eV": -6.8, "upper_mark_eV": -5.7}, "K 3p": {"electrons_per_atom": 6.0, "centre_eV": -11.5, "lower_mark_eV": -11.7, "upper_mark_eV": -11.4}, "Sb 5s": {"electrons_per_atom": 1.6, "centre_eV": -5.41, "lower_mark_eV": -8.4, "upper_mark_eV": 0.0}, "Sb 5p": {"electrons_per_atom": 1.2, "centre_eV": -4.04, "lower_mark_eV": -4.9, "upper_mark_eV": -0.5}, "F 2p": {"electrons_per_atom": 5.7, "centre_eV": -2.99, "lower_mark_eV": -5.1, "upper_mark_eV": -1.9}}, "shares_within_0.3_eV_of_the_valence_band_top_percent": {"F 2p": 59, "Sb 5s": 27, "Sb 5p": 9, "the rest": 6}, "shares_within_0.3_eV_of_the_conduction_band_bottom_percent": {"Sb 5p": 34, "F 2p": 12, "Sb 5s": 4, "the rest": 51}, "shares_of_the_highest_filled_state_percent": {"F 2p": 59, "Sb 5s": 28, "Sb 5p": 9, "the rest": 5}, "shares_of_the_lowest_empty_state_percent": {"Sb 5p": 28, "F 2p": 12, "Sb 5s": 4, "the rest": 56}}, "structure": {"cell": {"a": 6.779, "c": 15.4}, "sites": [["Cs", "3a", 0, 0, 0], ["K", "3a", 0, 0, 0.2393], ["K", "3a", 0, 0, 0.747], ["Sb", "3a", 0, 0, 0.5119], ["F", "9b", 0.0104, 0.3533, 0.8095], ["F", "9b", 0.1127, 0.6722, 0.2673]], "relaxed_in": "r²SCAN", "starting_structure": "a calculated one from the Alexandria database"}, "ground_state": {"method": "r²SCAN", "program": "our DFT code", "energy_above_hull_meV_per_atom": 52, "magnetic_order": "none"}, "notes_on_the_results": {"notes": ["The highest energy at which Cs 5p holds most of the states is −6.55 eV, and the next band begins 1.60 eV above that. The highest energy at which K 3p holds most of the states is −11.35 eV, and the next band begins 2.95 eV above that.", "The rest of the states lies in shells that aren't named, such as most elements' outer s, or in no orbital, as between the atoms. At the conduction-band bottom it is so large that the named shells are a poor description. Most metals' empty p shells aren't projected on, so their neighbours' counts and shares take in part of that weight."]}, "run_times": {"this_property": ["Our DFT code, r²SCAN single point with density of states (10 atoms, 5×5×5 k-mesh, 10×10×10 k-mesh for the density of states): 31 s on 16 vCPUs (Intel Xeon)."]}}